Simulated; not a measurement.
{"formula": "Co4Ni4Rh", "space_group": "I4/mmm", "property": "plasma frequency and Fermi velocity", "method": {"name": "r²SCAN", "program": "The DFT code and BoltzTraP2 26.3.1", "known_error": "In our tests on 28 metals, its plasma frequencies missed the measured ones by 13% in the median and were mostly too high, most of all in the magnets Fe and FeSn, at 1.7 and 2.6 times the measured."}, "notes": ["BoltzTraP2 interpolated the bands from 210 irreducible k-points. The sums over the Fermi surface are at 300 K, without spin–orbit coupling. The plasma frequency is Drude's, unscreened. All electrons are taken to have one mean free path λ, which isn't calculated. Correlations that make electrons heavier are left out.", "These are the figures of the magnetic order that is given, and can change much with that order.", "The remaining notes are on the crystal's structure and ground state.", "r²SCAN puts the magnetic metals Cr, Fe and Co too low in energy beside many of their compounds, so one that has been made can seem unstable, most of all where that element is among its competing phases.", "r²SCAN can give a metal moments that are too large, or that the real one lacks, and can choose the wrong order."], "caution": "The crystal's structure or ground state is in some doubt; see the notes after the results.", "values": {"plasma_frequency_eV": 5.93, "rms_fermi_velocity_1e5_m_per_s": 3.99, "resistivity_times_mean_free_path_1e-16_ohm_m2": 7.89, "lowest_plasma_frequency_eV": 5.76, "highest_plasma_frequency_eV": 6.01, "resistivity_times_mean_free_path_along_best_axis_1e-16_ohm_m2": 7.81, "resistivity_times_mean_free_path_along_worst_axis_1e-16_ohm_m2": 7.93, "spin_polarisation_of_current_percent": 60}, "structure": {"cell": {"a": 7.465, "c": 3.572}, "sites": [["Co", "8h", 0.3288, 0.3288, 0], ["Ni", "8i", 0.3378, 0, 0], ["Rh", "2a", 0, 0, 0]], "relaxed_in": "r²SCAN", "starting_structure": "a calculated one from the Alexandria database"}, "ground_state": {"method": "r²SCAN", "program": "dft", "energy_above_hull_meV_per_atom": 28, "magnetic_order": "ferromagnetic"}, "notes_on_the_results": {"notes": ["The plasma frequency is 6.01 eV in the ab plane and 5.76 along c, with a root mean square of 5.93.", "The resistivity times λ is 7.93 × 10⁻¹⁶ Ω m² in the ab plane and 7.81 along c, with a harmonic mean of 7.89.", "The mean plasma frequency is 5.31 eV for the majority spin and 2.65 eV for the minority spin, which add in squares. In these sums the two spins have 0.14 and 0.80 states per eV and atom, with root-mean-square velocities of 9.30 and 1.93 × 10⁵ m/s. With one relaxation time, the current's spin polarisation is 60%, in favour of the majority spin.", "The remaining notes are on the crystal's structure and ground state.", "The ground state leaves out spin–orbit coupling, which is strong on Rh, and can change or remove the moments, and with them the order and any gap."]}, "run_times": {"this_property": ["r²SCAN single point with band energies, 3 runs (9 atoms, 1,029 k-points, spin-polarised): from 15 s (bands at 110 k-points) to 27 s (bands at 210 k-points) on 16 vCPUs (AMD EPYC), summing to 68 s.", "BoltzTraP2, band interpolation and Boltzmann transport, 2 runs (9 atoms, 19 bands): 37 s (110 irreducible k-points) and 38 s (210 irreducible k-points) on 4 vCPUs (AMD EPYC).", "Together these used 23 vCPU-minutes."]}}